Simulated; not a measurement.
{"formula": "La2Mn3RhP4", "space_group": "P-4m2", "property": "magnetocrystalline anisotropy and orbital moments", "method": {"name": "r²SCAN with spin–orbit coupling, in the projected form, by second variation, summed by tetrahedra", "program": "dft", "known_error": "On 20 ferromagnetic metals in our tests, given their measured structures and orders, it had the measured easy direction for 16 and the anisotropy constant within a factor of two for 10, but another order can reverse its sign. r²SCAN has no unique form for spins that can tilt. On 60 random magnets with small cells, in the DFT code but with smearing, older PAW data and coarser k-meshes, the spin–orbit part in its multicollinear form, which we trust less, differed from the projected form's by a median of 21%, and had the other sign for 6. In the projected form, second variation came within 10% of self-consistent runs for 56 of the 58 of those that had both."}, "notes": ["These values belong to the calculated collinear order, which may well not be the real one, and another order would have others.", "The anisotropy is for 0 K, and includes the dipolar energy. We haven't tested the orbital moments against measurements.", "The remaining notes are on the crystal's structure and ground state.", "r²SCAN can give a metal moments that are too large, or that the real one lacks, and can choose the wrong order."], "caution": "The crystal's structure or ground state is in some doubt; see the notes after the results.", "structure": {"cell": {"a": 3.942, "c": 11.756}, "sites": [["La", "2g", 0, 0.5, 0.2591], ["Mn", "1a", 0, 0, 0], ["Mn", "1b", 0.5, 0.5, 0], ["Mn", "1c", 0.5, 0.5, 0.5], ["Rh", "1d", 0, 0, 0.5], ["P", "2g", 0, 0.5, 0.6156], ["P", "2g", 0, 0.5, 0.8832]], "relaxed_in": "r²SCAN", "starting_structure": "a calculated one, made by putting other elements into a structure from the Materials Project or the Crystallography Open Database and relaxing it with the learned potential PET-OMat"}, "values": {"anisotropy_constant_MJ_per_m3": -1.22, "anisotropy_energy_meV_per_magnetic_atom": -0.46, "easy_plane_at_right_angles_to": "c", "direction_is_clear_of_the_k_point_error": true, "field_that_turns_it_out_of_the_plane_T": 13, "spin_magnetisation_T": 0.24, "orbital_moments_μB": {"spins along c": {"Mn1": 0.011, "Mn2": 0.01, "Mn3": 0.003, "Rh": 0.002}, "spins along a": {"Mn1": 0.015, "Mn2": 0.012, "Mn3": 0.019, "Rh": -0.007}}}, "ground_state": {"method": "r²SCAN", "program": "dft", "energy_above_hull_meV_per_atom": 52, "magnetic_order": "ferrimagnetic", "kind_of_order_is_decided_in_this_method": false}, "notes_on_the_results": {"notes": ["In the calculated order, spins are opposed in all of the Mn1–Mn2 pairs at 2.79 Å and in none of the Mn1–Mn1 pairs at 3.94 Å. An element's sites are numbered as they come in the structure. The real crystal's pattern can be another.", "Spin–orbit coupling is added to the collinear state by second variation. In r²SCAN the spin moments within atomic spheres are Mn1 −3.50, Mn2 3.48, Mn3 3.53, Rh 0.13, P1 −0.04 μB.", "The spins lie in the plane at right angles to c. Along c they cost 0.46 meV per magnetic atom more, so K = −1.22 MJ/m³, to within about 0.17 from the k-points and how they are summed.", "In meV per magnetic atom, the energy along a less that along c is made of −0.358 from spin–orbit coupling in second variation with smearing, −0.129 from removing the smearing and +0.024 from the dipolar fields between the atoms (without a sample's shape). Half the change in each element's spin–orbit energy is La −0.143, Mn +0.035, Rh −0.254, P +0.012. That splits what two elements cause together equally between them, and would add up to the first part if second order were exact.", "Orbital moments are means over a site's atoms, projected on orthogonalised (Löwdin) atomic orbitals, in second variation, and positive where parallel to the atom's spin.", "As a magnet it has no easy axis, and so no magnetic hardness.", "The dipolar part is summed over the spin density of the run without spin–orbit coupling. It leaves out each atom's field on itself, taking an atom to be all the points that lie nearest to it. With touching spheres as the atoms, it would be +0.03 meV per magnetic atom, in place of +0.02.", "In its projected form, r²SCAN sees the spin density only along the direction that is being tested, so a tilt of the spins away from that direction has no exchange field.", "The finest k-mesh has 5,400 points. The directions' energies are summed on it by tetrahedra, which have no smearing but converge more slowly with the k-mesh. The density, the spin and orbital moments and the elements' shares have a Gaussian smearing of 0.1 eV. The PAW data and the cutoff, of 528 eV, are the defaults of the DFT code.", "The remaining notes are on the crystal's structure and ground state.", "The magnetic order is undecided, since the lowest states are too close to rank with confidence."]}, "run_times": {"this_property": ["r²SCAN single point (10 atoms, 200 k-points, spin-polarised): 53 s on 4 vCPUs (Intel Xeon).", "NumPy and SciPy, dipolar sum over the spin density: 9 s on 4 vCPUs (Intel Xeon).", "r²SCAN single point with force-theorem magnetic anisotropy, continued from the converged state, 2 runs (10 atoms, 200 k-points, spin-polarised): 5.5 min (1,600-point k-mesh for the non-self-consistent bands) and 11 min (5,400-point k-mesh for the non-self-consistent bands) on 4 vCPUs (Intel Xeon).", "Together these used 70 vCPU-minutes."]}}